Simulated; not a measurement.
{"material": "amorphous P₀.₆Ga₀.₄O₂.₁ on 4H-SiC", "family": "amorphous insulators on GaN and silicon carbide", "design": {"channel": "4H-SiC", "host": "P", "guest": "Ga", "share": 0.4, "nitrogen": 0}, "what": "band alignment of amorphous P₀.₆Ga₀.₄O₂.₁ on 4H-SiC(0001)", "method": "The line-up is the mean of 10 stacks in r²SCAN, and the insulator's edges are the median of 6 vibrating cells in dielectric-dependent PBE0. All were quenched with the learned potential PET-MAD. The channel's edges are HSE06's, with spin–orbit coupling. The code is our DFT code, but for the channel's lattice and spin–orbit shift and the permittivity, which are VASP's. The interfaces are abrupt, with no interlayer. A stack has a gap if r²SCAN gives it over 0.3 eV at its one k-point. The others are averaged in, and the barriers are unsound if they are the majority. The optical permittivity is from r²SCAN in VASP.", "check_against_measurements": {"summary": "Barriers for holes were compared with 18 photoemission values from three groups, mostly of simple oxides on GaN. A change of insulator within one group's values was 0.63 eV off, against 1.03 eV for predicting no change, but among the metal oxides alone it was hardly better than predicting no change. Barriers for electrons failed the same check (1.6 eV off, no better than no change), and oxynitrides, the interface's own dipole and the other properties are unchecked.", "properties": {"barrier for holes": {"bar": "missed, with an error in a change of 0.63 eV, where 0.5 was allowed and predicting no change gives 1.03", "least_change_taken_as_resolved": "0.65 eV"}}, "failed": {"barrier for electrons": "an error in a change of 1.63 eV, against a bar of 0.50 and 1.60 for predicting no change"}}, "known_limit": "Against 12 measured cases on GaN and SiC, ten of this method's conduction edges were within about 0.8 eV, as often high as low. MgO's was about 3 eV too low, and that of an oxide of Al and Ti 1.5 eV too high. So a change in the barrier for electrons between insulators was no better than predicting none.", "caveats": ["By our own rule, a cell is partly crystallised if its cations' strongest Bragg peak is over half a perfect crystal's. Glassy ones have 0.15 to 0.4 of it, and some lie between.", "The hybrid's gaps of these glasses can miss those of real films by about 2 eV either way. Silica's is 9.9 eV against a measured 8.9 (Afanas'ev and Stesmans, 2000), and MgO's barriers on GaN are 2.3 eV for holes and 0.1 for electrons, against a measured 1.2 and 2.8 (Supardan and colleagues, 2019)."], "percent_of_stacks_with_a_gap": 100.0, "channel_gap_ev": 3.137, "values": {"electron_barrier_ev": 2.474, "hole_barrier_ev": 2.699, "insulator_gap_ev": 8.31, "density_g_cm3": 2.754, "optical_permittivity": 2.243}, "standard_errors_of_sampling": {"electron_barrier_ev": 0.307, "hole_barrier_ev": 0.319, "insulator_gap_ev": 0.174, "density_g_cm3": 0.081, "optical_permittivity": 0.042}, "partly_crystallised_but_counted_with_the_rest": {"stacks": "0 of 10", "cells_of_the_glass": "0 of 6"}, "definitions": "The barrier for holes is the channel's valence edge less the insulator's, and that for electrons is the insulator's conduction edge less the channel's. By our own rule, the glass's valence edge passes over one filled level for every 20 anions, which in oxides usually puts it 0.2 to 0.7 eV under the highest, and with nitrogen can put it further. Its conduction edge passes over up to as many empty levels that are spread over fewer than ten atoms.", "run_times": ["r²SCAN and HSE06 on the channel's crystal in our DFT code (8 atoms): 8 s on 16 vCPUs (Intel Xeon).", "melt, quench and vibrations of the glass with PET-MAD, 6 runs (118 atoms): 2,053 to 2,282 s each on 4 vCPUs (AMD EPYC).", "r²SCAN relaxation of the glass in our DFT code, 6 runs (118 atoms): 238 to 796 s each on 16 vCPUs (AMD EPYC, Intel Xeon).", "levels of the glass in our DFT code, once with HSE06 and twice with dielectric-dependent PBE0, 6 runs (118 atoms): 282 to 841 s each on 16 vCPUs (AMD EPYC, Intel Xeon).", "melt and quench of the insulator on the channel with PET-MAD, 10 runs (285 atoms): 935 to 1,961 s each on 16 vCPUs (AMD EPYC).", "r²SCAN relaxation of the stack in our DFT code, 10 runs (381 atoms): 214 to 496 s each on 16 vCPUs (AMD EPYC, Intel Xeon)."]}